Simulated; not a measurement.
{"step": "ZnCl2* → ZnCl* + Cl*", "face": "W(110)", "about": "Part of a network of reactions for the thermal atomic layer deposition of W on itself. The slab was cut from the crystal at rev-vdW-DF2's lattice (a = 3.172 Å), and is 6.7 Å thick, with its lowest 50% of atoms held. In rev-vdW-DF2's tests of this slab with Cl, CO and an adatom, a finer k-mesh than the energies' moved an energy of adsorption by up to 0.04 eV (2.1%), a wider cell (where the site was the same) by 0.010 eV (0.5%), and more held layers by 0.02 eV (0.8%), where the percentages are of those energies' mean size.", "method": "Plane-wave PAW DFT in our DFT code. rev-vdW-DF2 made the structures and vibrations, from starts that learned potentials proposed, and r²SCAN+rVV10, optB88-vdW and RPBE are single points on those structures. optB88-vdW is close kin to rev-vdW-DF2, so their agreement shows little, and RPBE has no dispersion, so it binds large fragments too weakly. A star marks what is adsorbed. Each fragment is alone in its cell on a clean face, where a film that grows is crowded and rough. Energies are electronic, with no zero-point energy unless they say so. The slab is W64, with its lowest 32 atoms held, in a cell of 1.14 nm² by 22.5 Å, with a dipole correction. Its k-mesh is 3×3 for structures and 3×3 for energies, which are extrapolated from a Gaussian smearing of 0.2 eV. Each energy had a search for lower electronic states. rev-vdW-DF2's also tested for a magnet, and the other methods have spin only where it found one. Wavenumbers are with the slab held still, so by the reduced mass the stretch of a bond to one of its atoms is too low, by up to about half where that atom is much the lighter. Reactants and products are each at their lowest found, and apart, from runs that aren't among those timed here. Free molecules and solids were relaxed in rev-vdW-DF2 too, in cells and meshes of their own, and each method has one cutoff for them and the slab. Atoms count as bonded within 1.22 times the sum of their covalent radii plus 0.1 Å, and hollows of different stacking aren't told apart.", "search": "The learned potential PET-MAD began 18 scans and 40 guesses with the bonds half made, and refined the lowest, which it also tried at 24 other places. Another learned potential climbed from 32 copies of the lowest tops. DFT tried 1 of the lowest paths, and a lower one may exist. Moves between sites and conformers are taken to be faster than the step. One calculator jumped between all these structures, which is the likely cause of any warning on its trajectory's energy.", "known_errors": ["Against 15 barriers of small molecules on Ru, Rh, Ir and NiAl, derived from measurements (three are those of functionals that match molecular beams, one of them RPBE), the mean absolute error was 0.41 eV (46% of the mean size) in rev-vdW-DF2, 0.50 (55%) in r²SCAN+rVV10, 0.35 (39%) in optB88-vdW and 0.16 (18%) in RPBE. On average rev-vdW-DF2 put the 7 from the gas 0.56 eV (77%) too low, the 5 splittings on the surface 0.29 eV (31%) too low and the 3 recombinations 0.28 eV (22%) too high. In rev-vdW-DF2, 29 differences between them of over 0.2 eV (0.87 on average) were 58% off, and 86% had the right sign. So rev-vdW-DF2 missed our pass mark (0.2 eV and 25%, with differences under 50% off and 85% right in sign). RPBE met it. Trends between faces are barely tested. No measured case had a halogen, a precursor or a large ligand, or was on Mo or a silicide.", "In all 26 whole reactions that were checked against tabulated enthalpies (of metal halides, carbonyls and RuO₄), all four methods put the way from the gaseous precursor to the film too far uphill, by a mean 1.6 to 1.9 eV a molecule (47% to 57% of the mean size). Their spread doesn't show this error, and how it's shared among the steps is unknown.", "A random 162 steps were searched again on PET-MAD alone, about three times as hard and from another seed. In rev-vdW-DF2 its top was over 0.1 eV lower (about 14% of a typical barrier) in 24, and that much higher in 11. Only 10 of the lower ones were converged saddles that lead to the products, and those were at most 0.5 eV lower.", "As a test of the program alone, VASP made r²SCAN+rVV10 single points on the same structures for 1099 steps of smaller fragments without spin. Its barriers differed from our DFT code's by a mean 0.004 eV (0.6% of their mean size), and by at most 0.03."], "outcome": "In DFT a rough band between a minimum of the reactants and one of the products showed no saddle above both, so the top is the highest minimum on it.", "top_above_the_reactants_eV": {"rev-vdW-DF2": 0.0, "r²SCAN+rVV10": 0.0, "optB88-vdW": 0.0, "RPBE": 0.0, "range": "0.00 eV, of values near zero (0.00 eV without RPBE)"}, "top_above_the_free_molecule_eV": {"rev-vdW-DF2": -2.21, "r²SCAN+rVV10": -2.49, "optB88-vdW": -2.23, "RPBE": -1.2, "range": "1.29 eV, 63% of their mean size (0.28 eV without RPBE)", "signs": "agree"}, "reaction_energy_eV": {"rev-vdW-DF2": -0.85, "r²SCAN+rVV10": -0.86, "optB88-vdW": -0.8, "RPBE": -0.68, "range": "0.18 eV, 23% of their mean size (0.06 eV without RPBE)", "signs": "agree"}, "rates": {"about": "By transition-state theory, at kT/h over the highest in free energy of the top and the two sides, with no tunnelling, diffusion or count of equivalent paths. Where two fragments meet, a constant is per site, and is to be multiplied by both coverages. The adsorbate's atoms vibrate harmonically on a rigid slab, with imaginary modes and those under 50 cm⁻¹ raised to that, which understates the entropy of what is loosely bound.", "°C": [200, 300, 400], "forward": "In every method its free energy only falls, so it's at the theory's ceiling of kT/h, about 1e13 per s.", "backward": {"rev-vdW-DF2_zero_point_change_to_the_top_eV": -0.01, "rev-vdW-DF2_prefactor_over_the_top_at_300_°C_per_s": "4.6e+13", "log10_rate_constant_per_s": {"rev-vdW-DF2": [4.6, 6.2, 7.4], "r²SCAN+rVV10": [4.4, 6.1, 7.3], "optB88-vdW": [5.1, 6.7, 7.8], "RPBE": [6.4, 7.7, 8.7], "range": [2.0, 1.6, 1.4], "range_without_RPBE": [0.7, 0.6, 0.5]}}, "from_the_gas": {"about": "Of an ideal gas that is trapped at every collision, and then either leaves or takes this step, on 15 sites a nm².", "collisions_per_site_and_s_at_10_Pa": [6900.0, 6300.0, 5800.0], "log10_chance_per_collision": {"rev-vdW-DF2": [0.0, 0.0, 0.0], "r²SCAN+rVV10": [0.0, 0.0, 0.0], "optB88-vdW": [0.0, 0.0, 0.0], "RPBE": [0.0, 0.0, 0.0], "range": [0.0, 0.0, 0.0], "range_without_RPBE": [0.0, 0.0, 0.0]}}}, "in_rev-vdW-DF2": {"apart": {"ZnCl2*": "Zn to 4 W; Cl to 1 W (×2)", "ZnCl*": "Zn to 3 W; Cl to 1 W", "Cl*": "Cl to 3 W"}, "along_the_path": {"before": {"eV_against_the_top_on_the_structures_mesh": 0.0, "parting_Zn1–Cl3_Å": 2.4, "bonded": "Zn to 4 W; Cl to 1 W (×2)"}, "top": {"eV_against_the_top_on_the_structures_mesh": 0.0, "parting_Zn1–Cl3_Å": 2.4, "bonded": "Zn to 4 W; Cl to 1 W (×2)"}, "after": {"eV_against_the_top_on_the_structures_mesh": -0.79, "parting_Zn1–Cl3_Å": 3.65, "bonded": "Zn to 4 W; Cl to 1 W; Cl to 3 W"}}, "at_the_top": {"bonds_to_the_slab_Å": {"Zn1–W(s)": [2.69, 2.69, 2.88, 2.94], "Cl2–W(s)": [2.57], "Cl3–W(s)": [2.56]}, "own_bonds_Å": {"Zn1–Cl2": 2.38, "Zn1–Cl3": 2.4}, "bader_charge_e": -0.67, "bader_charges_e": {"Zn1": 0.47, "Cl2": -0.57, "Cl3": -0.57}, "work_function_eV": {"clean": 5.02, "with_it": 5.08}, "d_band_centre_of_the_bonded_atoms_when_clean_eV": 0.0, "largest_move_of_a_slab_atom_Å": 0.16, "wavenumbers_cm-1": "17i 42 64 79 86 122 156 238 253", "structure_Å": "Zn1 0.00 0.00 2.03; Cl2 -1.87 1.31 2.73; Cl3 1.88 -1.34 2.71; W(s) -1.00 -1.35 -0.06; W(s) -1.85 1.31 0.16; W(s) 1.79 -1.27 0.16; W(s) 0.94 1.39 -0.06"}}, "notes": ["No barrier was sought between the gas and its adsorbed state."], "run_times": ["a search for a fragment's poses with the learned potential PET-MAD (67 atoms): 232 s on 16 vCPUs (AMD EPYC).", "a search for a step's saddles with the learned potential PET-MAD (67 atoms): 330 s on 16 vCPUs (AMD EPYC).", "rev-vdW-DF2 search for a saddle and its ends in our DFT code, with the learned potential PET-MAD choosing the steps, 2 runs (67 atoms): 1,459 to 3,502 s each on 16 vCPUs (Intel Xeon).", "rev-vdW-DF2 relaxation of a slab in our DFT code (64 atoms): 78 s on 16 vCPUs (Intel Xeon).", "rev-vdW-DF2 single point on a slab in our DFT code, with a search for lower electronic states, 3 runs (64 to 67 atoms): 35 to 337 s each on 16 vCPUs (AMD EPYC).", "r²SCAN+rVV10 single point on a slab in our DFT code, with a search for lower electronic states, 2 runs (64 to 67 atoms): 148 to 196 s each on 16 vCPUs (Intel Xeon).", "optB88-vdW single point on a slab in our DFT code, with a search for lower electronic states, 2 runs (64 to 67 atoms): 55 to 75 s each on 16 vCPUs (AMD EPYC).", "RPBE single point on a slab in our DFT code, with a search for lower electronic states, 2 runs (64 to 67 atoms): 36 to 78 s each on 16 vCPUs (AMD EPYC, Intel Xeon).", "searches for saddles and their ends with a learned potential, and not DFT (67 atoms): 28 s on one shared H100.", "rev-vdW-DF2 force constants of an adsorbate by finite differences in our DFT code (67 atoms): 2,770 s on 16 vCPUs (Intel Xeon)."]}